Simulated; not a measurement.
{"formula": "Ca2Bi10O17", "space_group": "Cm", "property": "electric field gradients and quadrupole couplings", "method": {"name": "r²SCAN+rVV10", "program": "dft", "known_error": "In our tests on 74 crystals, 83 quadrupole couplings of various elements lay typically 10% from the measured ones, and within 25% four times in five, though small ones can be far off."}, "notes": ["The gradients are for atoms at rest. Vzz is the tensor's principal value of largest size. A coupling is the size of eQVzz/h, for the isotope's tabulated quadrupole moment Q (Stone, IAEA, INDC(NDS)-0833, 2021, and for Bi arXiv:2503.19488). A site's number counts its element's sites in the structure's order. The gradients are calculated with harder PAW data than usual, which can change the gradients at elements other than Bi by about a tenth.", "Spin–orbit coupling is left out, which can move the gradients at and beside Bi. In our tests it moved some heavy elements' by next to nothing, and Bi's in Bi₂Se₃ by over half.", "The remaining notes are on the crystal's structure and ground state.", "The gap in r²SCAN+rVV10 is typically 20 to 30% too narrow, by our tests."], "caution": "Some of these results are doubtful; see the notes after them.", "values": {"sites": {"Ca1": {"Vzz_1e21_V_per_m2": -2.13, "asymmetry": 0.08, "isotope": "43Ca", "quadrupole_coupling_size_MHz": 2.11, "highest_NQR_line_MHz": 0.451}, "Ca2": {"Vzz_1e21_V_per_m2": 2.63, "asymmetry": 0.57, "isotope": "43Ca", "quadrupole_coupling_size_MHz": 2.6, "highest_NQR_line_MHz": 0.537}, "Bi1": {"Vzz_1e21_V_per_m2": -54.9, "asymmetry": 0.85, "Vzz_axis": "at 12° to its shortest bond (to O)", "isotope": "209Bi", "quadrupole_coupling_size_MHz": 560, "highest_NQR_line_MHz": 87.6}, "Bi2": {"Vzz_1e21_V_per_m2": -72.0, "asymmetry": 0.08, "Vzz_axis": "at 23° to its shortest bond (to O)", "isotope": "209Bi", "quadrupole_coupling_size_MHz": 734, "highest_NQR_line_MHz": 122}, "Bi3": {"Vzz_1e21_V_per_m2": -43.1, "asymmetry": 0.09, "Vzz_axis": "towards a neighbouring O", "isotope": "209Bi", "quadrupole_coupling_size_MHz": 440, "highest_NQR_line_MHz": 73.3}, "Bi4": {"Vzz_1e21_V_per_m2": -79.8, "asymmetry": 0.98, "isotope": "209Bi", "quadrupole_coupling_size_MHz": 815, "highest_NQR_line_MHz": 125}, "Bi5": {"Vzz_1e21_V_per_m2": -60.8, "asymmetry": 0.51, "Vzz_axis": "at 29° to its shortest bond (to O)", "isotope": "209Bi", "quadrupole_coupling_size_MHz": 621, "highest_NQR_line_MHz": 101}, "Bi6": {"Vzz_1e21_V_per_m2": 14.4, "asymmetry": 0.84, "Vzz_axis": "at 69° to its shortest bond (to O)", "isotope": "209Bi", "quadrupole_coupling_size_MHz": 147, "highest_NQR_line_MHz": 23.1}, "Bi7": {"Vzz_1e21_V_per_m2": -70.3, "asymmetry": 0.92, "Vzz_axis": "at 16° to its shortest bond (to O)", "isotope": "209Bi", "quadrupole_coupling_size_MHz": 717, "highest_NQR_line_MHz": 111}, "O1": {"Vzz_1e21_V_per_m2": 5.71, "asymmetry": 0.62, "isotope": "17O", "quadrupole_coupling_size_MHz": 3.54, "highest_NQR_line_MHz": 0.996}, "O2": {"Vzz_1e21_V_per_m2": 5.6, "asymmetry": 0.92, "isotope": "17O", "quadrupole_coupling_size_MHz": 3.46, "highest_NQR_line_MHz": 0.928}, "O3": {"Vzz_1e21_V_per_m2": -2.59, "asymmetry": 0.84, "isotope": "17O", "quadrupole_coupling_size_MHz": 1.61, "highest_NQR_line_MHz": 0.436}, "O4": {"Vzz_1e21_V_per_m2": 6.76, "asymmetry": 0.04, "isotope": "17O", "quadrupole_coupling_size_MHz": 4.18, "highest_NQR_line_MHz": 1.26}, "O5": {"Vzz_1e21_V_per_m2": -6.43, "asymmetry": 0.28, "isotope": "17O", "quadrupole_coupling_size_MHz": 3.98, "highest_NQR_line_MHz": 1.18}, "O6": {"Vzz_1e21_V_per_m2": -4.7, "asymmetry": 0.44, "isotope": "17O", "quadrupole_coupling_size_MHz": 2.91, "highest_NQR_line_MHz": 0.843}, "O7": {"Vzz_1e21_V_per_m2": 6.56, "asymmetry": 0.4, "isotope": "17O", "quadrupole_coupling_size_MHz": 4.06, "highest_NQR_line_MHz": 1.18}, "O8": {"Vzz_1e21_V_per_m2": -6.66, "asymmetry": 0.98, "isotope": "17O", "quadrupole_coupling_size_MHz": 4.12, "highest_NQR_line_MHz": 1.09}, "O9": {"Vzz_1e21_V_per_m2": -5.51, "asymmetry": 0.01, "isotope": "17O", "quadrupole_coupling_size_MHz": 3.41, "highest_NQR_line_MHz": 1.02}, "O10": {"Vzz_1e21_V_per_m2": 8.22, "asymmetry": 0.52, "isotope": "17O", "quadrupole_coupling_size_MHz": 5.09, "highest_NQR_line_MHz": 1.46}, "O11": {"Vzz_1e21_V_per_m2": -2.52, "asymmetry": 0.72, "isotope": "17O", "quadrupole_coupling_size_MHz": 1.56, "highest_NQR_line_MHz": 0.433}, "O12": {"Vzz_1e21_V_per_m2": 7.43, "asymmetry": 0.57, "isotope": "17O", "quadrupole_coupling_size_MHz": 4.6, "highest_NQR_line_MHz": 1.31}, "O13": {"Vzz_1e21_V_per_m2": -7.35, "asymmetry": 0.65, "isotope": "17O", "quadrupole_coupling_size_MHz": 4.55, "highest_NQR_line_MHz": 1.28}}}, "structure": {"cell": {"a": 13.419, "b": 8.014, "c": 9.525, "beta": 103.23}, "sites": [["Ca", "2a", 0, 0, 0], ["Ca", "2a", 0.5017, 0, 0.0031], ["Bi", "2a", 0.1204, 0, 0.6908], ["Bi", "2a", 0.4016, 0, 0.3582], ["Bi", "2a", 0.621, 0, 0.682], ["Bi", "2a", 0.9223, 0, 0.3465], ["Bi", "4b", 0.1457, 0.2457, 0.3308], ["Bi", "4b", 0.2501, 0.2565, -0.0026], ["Bi", "4b", 0.3641, 0.2327, 0.6902], ["O", "2a", 0.0566, 0, 0.277], ["O", "2a", 0.1634, 0, 0.9174], ["O", "2a", 0.2762, 0, 0.6397], ["O", "2a", 0.3719, 0, 0.1427], ["O", "2a", 0.4733, 0, 0.7335], ["O", "2a", 0.6697, 0, 0.9123], ["O", "2a", 0.6761, 0, 0.3899], ["O", "2a", 0.851, 0, 0.1319], ["O", "2a", 0.9578, 0, 0.7416], ["O", "4b", 0.1002, 0.2732, 0.1129], ["O", "4b", 0.1967, 0.2575, 0.7425], ["O", "4b", 0.3959, 0.2389, 0.912], ["O", "4b", 0.4964, 0.22, 0.3883]], "relaxed_in": "r²SCAN+rVV10", "starting_structure": "a calculated one from the Materials Project"}, "ground_state": {"method": "r²SCAN+rVV10", "program": "dft", "energy_above_hull_meV_per_atom": 92, "magnetic_order": "none"}, "notes_on_the_results": {"notes": ["By Löwdin's projections, Bi2's p orbital along the axis of Vzz holds 0.74 electrons, and the two across it 0.60 each on average; Bi4's p orbital along the axis of Vzz holds 0.75 electrons, and the two across it 0.56 each on average; Bi7's p orbital along the axis of Vzz holds 0.73 electrons, and the two across it 0.55 each on average. These counts move charge from anions to cations, so they compare only between sites with like neighbours, and to about 0.03 electron. In our tests an imbalance of under 0.2 electron followed the gradient poorly.", "Where the asymmetry is near 1, Vzz's sign and axis say little.", "The remaining notes are on the crystal's structure and ground state.", "The crystal's relaxation moved far from the starting structure.", "Started from a learned potential's guess instead, DFT relaxes the crystal into another form, with space group Cm and 17.61 Å³ per atom, which is 22 meV per atom lower, and which the energy above the hull doesn't count."]}, "run_times": {"this_property": ["r²SCAN+rVV10 single point with electric field gradients (29 atoms, 84 k-points, 800 eV cutoff): 95 s on 16 vCPUs (AMD EPYC).", "r²SCAN+rVV10 single point (29 atoms, 84 k-points): 34 s on 16 vCPUs (AMD EPYC).", "Together these used 34 vCPU-minutes."]}}